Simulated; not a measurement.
{"formula": "Rb2NaGaF6", "space_group": "Fm-3m", "property": "lattice thermal conductivity", "of": {"temperature_K": 300}, "method": {"name": "the phonons' Boltzmann equation with three-phonon, four-phonon and isotope scattering, and wave-like tunnelling between branches, on forces from r²SCAN", "program": "The DFT code, phono3py 4.13 and FourPhonon 1.3, with our own scripts for the force constants", "known_error": "In our test of r²SCAN near 300 K on 7 crystals with such strongly damped phonons, it was typically a factor of 1.4 from the measured value, and mostly too low."}, "notes": ["The crystal is taken as perfectly ordered, and any mixing of its elements on one kind of site, as in a solid solution, would usually lower the conductivity, and greatly if their masses differ widely.", "The conductivity is a mean over directions, for the perfect lattice as it is at 0 K, whether or not that survives to this temperature.", "The force constants were fitted to the forces in 52 randomly displaced supercells, with Born charges found by perturbation theory with r²SCAN.", "The strongest bonds set the cubic forces' share, which says little of a loosely held atom.", "The carriers' medians are weighted by the heat that each mode carries, and that of the free path needn't be the product of the other two. These medians follow whichever modes still carry the heat, so more scattering can raise them.", "Branches are counted from the lowest at each wavevector.", "The phonons' mesh has 729 wavevectors, and a listed mode's share of the heat is that of all its equivalent wavevectors together. The modes nearest Γ also stand for the longer waves that the mesh misses, so their shares, and those of the lowest frequencies, depend on the mesh. The four-phonon rates are sampled at random, so the lifetime and share of a mode that is scattered mostly that way can be far off.", "Tunnelling between branches is in the conductivity, and is left out of the shares of the heat and of the medians.", "Wavevectors q are in the reciprocal axes of the conventional cell.", "The remaining notes are on the crystal's structure and ground state.", "The gap of a halide in r²SCAN is typically 25 to 35% too narrow, by our tests."], "caution": "Some of these results are doubtful; see the notes after them.", "values": {"conductivity_W_per_m_K": 2.6, "isotopically_pure_conductivity_W_per_m_K": 2.6, "conductivity_in_100_nm_grains_W_per_m_K": 2.0, "frequency_below_which_heat_is_carried_in_100_nm_grains_cm-1": {"50%": 54, "90%": 125}, "percent_of_heat_by_the_lowest_three_branches_in_100_nm_grains": 84, "lattice_thermal_diffusivity_mm2_per_s": 1.0, "isochoric_heat_capacity_MJ_per_m3_K": 2.49, "heat_carriers": {"median_free_path_nm": 27, "median_speed_km_per_s": 2.3, "median_lifetime_ps": 11, "percent_of_heat_capacity_that_carries_half_the_heat": 0.98}, "frequency_below_which_heat_is_carried_cm-1": {"50%": 50, "90%": 101}, "percent_of_heat_by_frequency_cm-1": {"0 to 50": 49, "50 to 100": 40, "100 to 150": 4, "150 to 200": 0, "200 to 250": 1, "250 to 300": 2, "over 300": 3}, "percent_of_heat_by_branch": {"1": 27, "2": 28, "3": 32, "4": 1, "5": 1, "6": 1, "7 to 30": 10}, "modes_that_carry_the_most_heat": [{"branch": 3, "at": "q = (1/9, 1/9, 1/9)", "equivalent_wavevectors": 8, "frequency_cm-1": 34, "speed_km_per_s": 4.3, "lifetime_ps": 22, "percent_of_heat": 9.6}, {"branch": 3, "at": "q = (2/9, 0, 0)", "equivalent_wavevectors": 6, "frequency_cm-1": 39, "speed_km_per_s": 4.2, "lifetime_ps": 20, "percent_of_heat": 5.9}, {"branch": 3, "at": "q = (1/3, 1/9, 1/9)", "equivalent_wavevectors": 24, "frequency_cm-1": 62, "speed_km_per_s": 3.6, "lifetime_ps": 7.6, "percent_of_heat": 5.0}, {"branch": 3, "at": "q = (2/9, 2/9, 0)", "equivalent_wavevectors": 12, "frequency_cm-1": 54, "speed_km_per_s": 3.9, "lifetime_ps": 11, "percent_of_heat": 4.7}, {"branch": 2, "at": "q = (1/3, 1/9, 1/9)", "equivalent_wavevectors": 24, "frequency_cm-1": 37, "speed_km_per_s": 2.4, "lifetime_ps": 12, "percent_of_heat": 3.4}, {"branch": 1, "at": "q = (1/3, 1/9, 1/9)", "equivalent_wavevectors": 24, "frequency_cm-1": 37, "speed_km_per_s": 2.4, "lifetime_ps": 12, "percent_of_heat": 3.4}, {"branch": 1, "at": "q = (1/9, 1/9, 1/9)", "equivalent_wavevectors": 8, "frequency_cm-1": 20, "speed_km_per_s": 2.5, "lifetime_ps": 20, "percent_of_heat": 3.0}, {"branch": 2, "at": "q = (1/9, 1/9, 1/9)", "equivalent_wavevectors": 8, "frequency_cm-1": 20, "speed_km_per_s": 2.5, "lifetime_ps": 20, "percent_of_heat": 3.0}], "heat_capacity_weighted_anharmonic_linewidth_percent_of_frequency": 4.8, "cubic_forces_at_classical_thermal_displacements_percent_of_harmonic": 23, "four_phonon_percent_of_heat_carrying_phonons_scattering": 17, "tunnelling_percent_of_conductivity": 8}, "structure": {"cell": {"a": 8.378}, "sites": [["Rb", "8c", 0.25, 0.25, 0.25], ["Na", "4a", 0, 0, 0], ["Ga", "4b", 0.5, 0.5, 0.5], ["F", "24e", 0.2728, 0, 0]], "relaxed_in": "r²SCAN", "starting_structure": "a calculated one from the Materials Project"}, "ground_state": {"method": "r²SCAN", "program": "dft", "energy_above_hull_meV_per_atom": 0, "magnetic_order": "none"}, "notes_on_the_results": {"notes": ["The conductivity would be 21% higher without four-phonon scattering, and unchanged in the relaxation-time approximation.", "Our own correction for the longest sound waves, which phono3py's mesh samples poorly, gives 13% of the conductivity.", "The grains' walls are taken to scatter every phonon. The conductivity in grains includes 0.21 W/(m K) of tunnelling, which was calculated again with the walls' scattering added to the modes' widths.", "Tunnelling isn't calculated again for the mean values without four-phonon scattering and with one isotope of each element, but is held at 0.21 W/(m K).", "By the fitted force constants, the lowest optical mode at Γ is 96 cm⁻¹, with 100% of its kinetic energy on Rb; and the lowest mode of the waves that double the cell, at L, is 68 cm⁻¹, moving the atoms mostly across the wavevector, with 62% of its kinetic energy on Rb, 22% on F and 16% on Ga. A mode can be low because its atoms are heavy, so these shares needn't show which atom is held most loosely.", "At 300 K its phonons are strongly damped. Heat then also shifts their frequencies, which is left out, and can change the value by a third or more.", "A separate calculation of its harmonic spectrum, by frozen waves, found no imaginary mode at its own wavevectors."]}, "run_times": {"this_property": ["Drawing of randomly displaced supercells: 1 s on 4 vCPUs (Intel Xeon).", "r²SCAN single point, 46 runs: from 11 s (30 atoms, 4 k-points) to 27 s (40 atoms, 2×2×2 k-mesh) on 4 vCPUs (Intel Xeon), summing to 15 min.", "r²SCAN single point, 10 runs (50 atoms): from 5 s to 23 s (both of those: 2×2×2 k-mesh) on 16 vCPUs, summing to 2.4 min.", "r²SCAN DFPT permittivity and Born charges with their ground state (10 atoms, 4×4×4 k-mesh, further k-points of its own for the field's response): 19 s on 4 vCPUs (Intel Xeon).", "phono3py and FourPhonon, phonon Boltzmann transport with three-phonon scattering and randomly sampled four-phonon processes, after a fit of force constants to given forces (10 atoms, 729 three-phonon q-points): 57 s on 16 vCPUs (AMD EPYC).", "Together these used 1.9 vCPU-hours."]}}